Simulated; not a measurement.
{"formula": "Sr3Ag2Br8", "space_group": "C2/m", "property": "band gap", "method": {"name": "HSE06, without phonons or spin–orbit coupling, but for the values that name the coupling", "program": "dft"}, "structure": {"cell": {"a": 13.042, "b": 9.186, "c": 7.836, "beta": 112.85}, "sites": [["Ag", "4i", 0.3796, 0, 0.9031], ["Sr", "2a", 0, 0, 0], ["Sr", "4h", 0, 0.2563, 0.5], ["Br", "4i", 0.1275, 0, 0.7444], ["Br", "4i", 0.3752, 0, 0.2424], ["Br", "8j", 0.1325, 0.2414, 0.2554]], "relaxed_in": "r²SCAN+rVV10", "starting_structure": "a calculated one from the Alexandria database"}, "values": {"band_gap_eV": 4.09, "gap_type": "direct", "valence_top_at": "Γ", "conduction_bottom_at": "Γ", "least_direct_gap_eV": 4.09, "band_gap_with_spin_orbit_eV": 4.07}, "ground_state": {"method": "r²SCAN+rVV10", "program": "dft", "energy_above_hull_meV_per_atom": 65, "band_gap_eV": 3.21, "magnetic_order": "none"}, "notes_on_the_results": {"notes": ["The gap with spin–orbit coupling is HSE06's, less the 0.02 eV that the coupling takes from the gap in r²SCAN on this structure."], "on_the_method": {"known_error": "In our tests on ten ionic halides to which it gave 4 to 6 eV, HSE06 was 1.1 to 2.6 eV narrower than the measured band gap."}}, "run_times": {"this_property": ["HSE06 single point with band energies (13 atoms, 12 k-points, bands at 3 k-points): 13 s on 16 vCPUs (Intel Xeon).", "r²SCAN single point (13 atoms, 24 k-points): 9 s on 4 vCPUs (Intel Xeon).", "r²SCAN single point (13 atoms, 105 k-points): 6 s on 16 vCPUs (Intel Xeon).", "r²SCAN single point with band energies (13 atoms, 24 k-points, bands at 80 k-points): 11 s on 16 vCPUs (Intel Xeon).", "r²SCAN single point with band energies (13 atoms, 24 k-points, bands at 5 k-points): 9 s on 4 vCPUs (Intel Xeon).", "r²SCAN+SOC single point with band energies (13 atoms, 24 k-points, with a search for the band edges over many further k-points): 22 s on 16 vCPUs (Intel Xeon).", "Together these used 15 vCPU-minutes.", "Of these, the runs added for a study of the band edges with spin–orbit coupling (methods run: r²SCAN, r²SCAN+SOC) used 12 vCPU-minutes.", "A calculation may also rest on runs that weren't added for it."]}}